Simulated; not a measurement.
{"formula": "C16H12ClFN2", "space_group": "P-1", "property": "band gap", "method": {"name": "HSE06, without phonons or spin–orbit coupling, but for the values that name the coupling", "program": "dft", "known_error": ""}, "notes": ["Coordinates of k are in the reciprocal axes of the conventional cell."], "values": {"band_gap_eV": 2.66, "gap_type": "direct", "valence_top_at": "zone-boundary point k = (0, 0.5, 0)", "conduction_bottom_at": "zone-boundary point k = (0, 0.5, 0)", "least_direct_gap_eV": 2.66, "band_gap_with_spin_orbit_eV": 2.66}, "structure": {"cell": {"a": 7.267, "b": 8.782, "c": 11.345, "alpha": 68.79, "beta": 74.91, "gamma": 76.15}, "sites": [["C", "2i", 0.0012, 0.0876, 0.1084], ["C", "2i", 0.0257, 0.7605, 0.991], ["C", "2i", 0.0942, 0.4709, 0.8333], ["C", "2i", 0.1018, 0.4674, 0.1767], ["C", "2i", 0.1276, 0.3222, 0.9278], ["C", "2i", 0.1544, 0.9886, 0.8187], ["C", "2i", 0.2159, 0.6868, 0.013], ["C", "2i", 0.2107, 0.8365, 0.3878], ["C", "2i", 0.2551, 0.5631, 0.7446], ["C", "2i", 0.2911, 0.7283, 0.3173], ["C", "2i", 0.3216, 0.861, 0.4597], ["C", "2i", 0.3422, 0.9168, 0.8419], ["C", "2i", 0.3732, 0.7679, 0.9372], ["C", "2i", 0.4103, 0.3263, 0.6079], ["C", "2i", 0.4818, 0.6434, 0.3187], ["C", "2i", 0.4907, 0.2183, 0.5369], ["H", "2i", 0.0636, 0.9008, 0.3884], ["H", "2i", 0.1463, 0.032, 0.1253], ["H", "2i", 0.1348, 0.1056, 0.7425], ["H", "2i", 0.2055, 0.7066, 0.2614], ["H", "2i", 0.2278, 0.6094, 0.6462], ["H", "2i", 0.2496, 0.6739, 0.769], ["H", "2i", 0.2754, 0.267, 0.9385], ["H", "2i", 0.2634, 0.3893, 0.6036], ["H", "2i", 0.4086, 0.1972, 0.4788], ["H", "2i", 0.4629, 0.9791, 0.7827], ["H", "2i", 0.4693, 0.5129, 0.2034], ["H", "2i", 0.5169, 0.7075, 0.9538], ["N", "2i", 0.2492, 0.5391, 0.1069], ["N", "2i", 0.444, 0.467, 0.7484], ["Cl", "2i", 0.1544, 0.2783, 0.2952], ["F", "2i", 0.2411, 0.9641, 0.5313]], "relaxed_in": "r²SCAN+rVV10", "starting_structure": "a measured one from the Crystallography Open Database"}, "ground_state": {"method": "r²SCAN+rVV10", "program": "dft", "energy_above_hull_meV_per_atom": 269, "band_gap_eV": 1.86, "magnetic_order": "none"}, "notes_on_the_results": {"notes": ["Spin–orbit coupling doesn't change the gap in r²SCAN on this structure, and so is taken not to change HSE06's."]}, "run_times": {"this_property": ["HSE06 single point with band energies (64 atoms, 18 k-points, bands at 7 k-points): 36 s on 32 vCPUs (AMD EPYC).", "r²SCAN single point, 2 runs (64 atoms): 10 s (18 k-points) and 27 s (60 k-points) on 16 vCPUs (Intel Xeon).", "r²SCAN single point with band energies, 3 runs (64 atoms, 18 k-points): from 15 s (bands at 47 k-points) to 27 s (bands at 94 k-points) on 16 vCPUs, summing to 65 s.", "r²SCAN+SOC single point with band energies (64 atoms, 18 k-points, with a search for the band edges over many further k-points): 49 s on 16 vCPUs (Intel Xeon).", "Together these used 59 vCPU-minutes.", "Of these, the runs added for a study of the band edges with spin–orbit coupling (methods run: r²SCAN, r²SCAN+SOC) used 40 vCPU-minutes.", "A calculation may also rest on runs that weren't added for it."]}}